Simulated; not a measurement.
{"formula": "V4O5F7", "space_group": "P1", "property": "band gap", "method": {"name": "HSE06, without phonons or spin–orbit coupling", "program": "dft", "known_error": "In our tests on seven magnetic oxides of Ti or V, HSE06's gap was 0.9 to 2.2 eV wider than the measured one."}, "notes": ["Whether the gap is direct is judged in the zone of the magnetic cell, which is twice as large as the crystal's primitive cell and folds its bands.", "Excitations within a partly filled d shell can absorb light far below this gap.", "The remaining notes are on the crystal's structure and ground state.", "r²SCAN+U can choose the wrong magnetic order, or give one to a crystal that really has none.", "A U can give moments to a compound with one d electron that really has none, as it does the metal SrVO₃, and VO₂, whose ions really pair."], "caution": "The crystal's structure or ground state is in some doubt; see the notes after the results.", "structure": {"cell": {"a": 5.098, "b": 5.27, "c": 8.97, "alpha": 73.26, "beta": 73.6, "gamma": 61.19}, "sites": [["V", "1a", 0, 0, 0], ["V", "1a", 0.1978, 0.258, 0.2529], ["V", "1a", 0.4217, 0.5326, 0.4969], ["V", "1a", 0.73, 0.7805, 0.7587], ["O", "1a", 0.0652, 0.6838, 0.588], ["O", "1a", 0.0667, 0.1113, 0.1708], ["O", "1a", 0.355, 0.8477, 0.9167], ["O", "1a", 0.3872, 0.4395, 0.3476], ["O", "1a", 0.8478, 0.9233, 0.8522], ["F", "1a", 0.4418, 0.8914, 0.3847], ["F", "1a", 0.5045, 0.1549, 0.6282], ["F", "1a", 0.5549, 0.2053, 0.0936], ["F", "1a", 0.5602, 0.6092, 0.6661], ["F", "1a", 0.885, 0.3504, 0.4332], ["F", "1a", 0.9267, 0.3872, 0.8755], ["F", "1a", 0.9827, 0.6569, 0.1475]], "relaxed_in": "r²SCAN+U (U = 1 eV on V)", "starting_structure": "a calculated one from the Materials Project"}, "values": {"band_gap_eV": 2.77, "gap_type": "direct", "least_direct_gap_eV": 2.77, "sizes_of_the_largest_moments_within_atomic_spheres_μB": {"V": 0.79, "O": 0.13}}, "ground_state": {"method": "r²SCAN+U", "program": "dft", "energy_above_hull_meV_per_atom": 14, "band_gap_eV": 1.34, "magnetic_order": "antiferromagnetic"}, "notes_on_the_results": {"notes": ["The remaining notes are on the crystal's structure and ground state.", "Another structure of this formula, one from the Materials Project in space group P1 too but with its atoms arranged differently, lies 8 meV per atom below the crystal."]}, "run_times": {"this_property": ["HSE06 single point with band energies (32 atoms, 16 k-points, bands at 2 k-points, spin-polarised): 2.7 min on 16 vCPUs (Intel Xeon)."]}}